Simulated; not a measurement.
{"film": "amorphous In–Ga oxide (In:Ga = 1:1)", "defect": "one added F", "series": "Added F atoms in amorphous In–Ga oxide (In:Ga = 1:1), from site to site", "method": "Plane-wave PAW DFT in our DFT code, at the one k-point (¼, ¼, ¼) and at the film's own fixed lattice. r²SCAN found the structures, with the middle of a smooth cutoff at 330 eV in the searches and then at 540 eV. HSE06, DD-PBE0 and HISS are single points at those structures, at 510 eV. DD-PBE0 has 1/ε∞ = 0.275 of exact exchange, by the film's calculated ε∞, and HISS is a double range-separated hybrid. An even number of electrons was relaxed without spin, and then tested for a lower magnetic state in r²SCAN, but not in the hybrids. \"HSE06, relaxed\" is no single point, but has each structure converged again in HSE06. At each charge DFT relaxed starting structures about the site. Where a first round of those gave a form of the wanted sort, with an even number of electrons, a learned potential proposed more. The lowest form of that sort was taken, which needn't be the lowest in the cell. Where hops were searched, it then settled, step by step, into any lower minimum that it reaches with its charge kept, either over less than 0.2 eV or, if that minimum is no hop away, by a way no higher than its lowest hop. The film wasn't annealed about it. Only the ion F⁻ was searched, between the film's atoms or in the place of an O that it pushes out. The first starts lay within about 3.5 Å of the chosen O, and were followed wherever they relaxed to. A formation energy has the Fermi level at the same method's conduction edge, counts F from ½F₂ at rest, and has Kumagai and Oba's correction for a charge's images. The edges are from a 2×2×2 mesh through Γ. Electrons that spread over more than a quarter of the atoms are the band's, and give no value. Atoms' charges and spins, lengths and harmonic wavenumbers are r²SCAN's, the last with all but the defect's own atoms held. A free energy adds the ideal gases, those atoms' modes and an O₂'s spin states, less the chosen O's three modes for each O of the film that those atoms include or replace, and no other change in the film's vibrations or edges. To see whether the glass itself had relaxed, each of r²SCAN's forms was undone and relaxed, which can miss a gain. A form one hop away wasn't, and may include one. It's the end of a hop that was recorded, and others may end lower. In, Ga and Zn count as bonded to O, F or N within 2.65, 2.35 and 2.5 Å, and to Cl within 0.35 more. Two anions are bonded within 2.1 Å, or 2.3 with Cl. A metal's count of O leaves out an added O₂. Its bond to O is broken or made if it passes that length by 0.15 Å on both sides. Coordinates are in Å from the middle of the defect's anions, or from the O that has most of a lone hole, as are a form's distances to the chosen site and to other forms. The film's change leaves out any atom that is added or taken out, with its bonds.", "film's_making": "The film is modelled by 8 cubic, periodic and stoichiometric cells of 180 atoms, with no surface and no hydrogen of their own. A learned potential cooled each from a melt, at 10 K/ps from 1,900 to 700 K, at no pressure. r²SCAN relaxed the cells to zero pressure, though a cube keeps a shear stress of about 1 GPa, and aged them: it put a vacancy (neutral, and +2) or a proton at each O, or a hydride beside each metal atom, relaxed, undid that and relaxed again, and kept any form that was over 0.04 eV lower with no O–O or metal–metal bond. A wider search can still find lower ones. A sputtered or ALD film isn't made so, and its structure may differ.", "known_errors": "At 30 sites of ten such defects in three compositions, r²SCAN's search was repeated with up to twice the starts and other random shakes. Of their 55 forms, 51 kept their energy within 0.05 eV. The other four differed by 0.3 to 0.5 eV (20 to 35% of r²SCAN's mean gap), two each way, so a search can miss a lower form. In cells four times as large, relaxed again in r²SCAN at the lower cutoff and with no new search, 55 formation energies moved by 0.13 eV, and 39 levels by 0.12 (root mean squares; both about 9% of that gap). Those of charged added O, of two holes and of two trapped electrons moved by up to 0.5. At the same structures, 16 r²SCAN levels differed in VASP by 0.04 eV, and 47 formation energies by 0.08 (root mean squares; 3 and 6% of that gap).", "lab_check": "No energy or level of this defect in an amorphous film was compared with a measurement, so those and their trends with composition are unchecked. In crystals, the enthalpies of making ZnF₂ and GaF₃ from their metals' oxides and F₂, with O₂ given off, were compared with measured ones, at 298 K and with r²SCAN's harmonic modes. HSE06's were 2.5% off (0.05 eV for each F; a root mean square), within our bar of 0.2 eV, r²SCAN's and DD-PBE0's 3%, and HISS's 6%. HSE06's gap of amorphous InGaZnO₄ is 21% under measured ones, and DD-PBE0's and HISS's are 8 to 9% over.", "cell": {"atoms": "In36 Ga36 O108", "side_Å": 13.31, "film's_density_g/cm³": 6.02}, "site": "cell 4, site 131, an O that was chosen at random, apart from its cell's others", "cell's_gap_eV": {"r²SCAN": 1.42, "HSE06": 2.5, "DD-PBE0": 3.45, "HISS": 3.5, "HSE06, relaxed": 2.54}, "calculated_static_permittivity_in_the_correction": 12.9, "charges": [{"charge": "−1", "starting_structures": "45", "it_is": "a fluoride ion", "its_anions": [{"atom": "F", "its_metals_(and_how_many_O_each_has)": "In at 2.14 Å (5 O)", "Bader_charge_e": -0.82}], "from_the_chosen_site_Å": 2.91, "film's_change": {"furthest_move": "O by 1.08 Å", "move_over_0.5_Å": "1 O", "bonds_made": "1 In–O"}, "atoms_within_3.5_Å_xyz": "F 0.00 0.00 0.00; In -0.78 1.98 -0.20; Ga 0.65 0.60 2.24; O -0.14 -1.08 2.36; Ga 1.25 -2.00 1.29; O 2.18 -0.25 1.61; O 0.29 2.26 1.66; O -2.60 1.10 0.72; O 0.93 2.44 -1.33; O -2.45 -1.63 0.04; In -2.21 -0.71 1.88; O -1.74 1.42 -1.98; O 1.17 -0.37 -2.77; Ga 1.93 1.17 -2.17; In -1.08 -2.78 -0.98; O 2.21 -2.37 -0.30; O -0.09 -3.30 0.84", "its_own_atoms'_wavenumbers_cm⁻¹": [345, 208, 189], "formation_energy_eV": {"r²SCAN": -3.09, "HSE06": -3.04, "DD-PBE0": -3.48, "HISS": -3.69, "HSE06, relaxed": -3.07}, "of_which_the_images'_correction_in_r²SCAN_eV": 0.12, "to_add_for_a_free_energy_eV": {"against": "1 bar of F₂", "100 °C": 0.31, "250 °C": 0.43}}], "note_on_the_runs": "A run of rough relaxations has up to four, with the time of all and the steps of the longest.", "run_times": ["rough r²SCAN relaxations of a search, in our DFT code, 13 runs (180 to 181 atoms): 85 to 1,047 s each on 4 vCPUs (AMD EPYC, Intel Xeon).", "relaxations with a learned potential, and not DFT (181 atoms): 8 s on one shared H100.", "r²SCAN relaxation and single point, in our DFT code (181 atoms): 384 s on 8 vCPUs (AMD EPYC 9755).", "single points in HSE06, DD-PBE0, HISS, with the search for lower states, in our DFT code (181 atoms): 40 s on one H100.", "HSE06 relaxation and single point, in our DFT code (181 atoms): 25 s on one H100.", "r²SCAN force constants by finite differences, in our DFT code, 2 runs (180 to 181 atoms): 295 to 386 s each on 8 vCPUs (AMD EPYC, AMD EPYC 9755).", "the molecule F₂ in each method, with its modes, in our DFT code (2 atoms): 213 s on 8 vCPUs (Intel Xeon).", "rough r²SCAN relaxations of a search, in our DFT code (180 atoms): 12 s on one H200.", "r²SCAN relaxation and single point, in our DFT code (180 atoms): 20 s on one H200.", "single points in HSE06, DD-PBE0, HISS, with the search for lower states, in our DFT code (180 atoms): 39 s on one H200.", "HSE06 relaxation and single point, in our DFT code (180 atoms): 21 s on one H200.", "single points in r²SCAN, HSE06, DD-PBE0, HISS, with the search for lower states, in our DFT code (180 atoms): 140 s on one H200.", "single points in HSE06, with the search for lower states, in our DFT code (180 atoms): 45 s on one H200."]}